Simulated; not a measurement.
{"formula": "LiIr5Be6", "space_group": "Immm", "property": "Mössbauer parameters", "of": {"nucleus": "193Ir"}, "method": {"name": "r²SCAN", "program": "dft", "known_error": "These runs use's own PAW data, which differ from the ground state's."}, "notes": ["Spin–orbit coupling is left out, which can move the gradients at and beside Ir. In our tests it moved some heavy elements' by next to nothing, and Bi's in Bi₂Se₃ by over half."], "structure": {"cell": {"a": 3.914, "b": 5.634, "c": 11.622}, "sites": [["Li", "2a", 0, 0, 0], ["Ir", "2d", 0.5, 0, 0.5], ["Ir", "4i", 0, 0, 0.3305], ["Ir", "4j", 0.5, 0, 0.1521], ["Be", "4h", 0, 0.2229, 0.5], ["Be", "8l", 0, 0.2625, 0.1729]], "relaxed_in": "r²SCAN", "starting_structure": "a calculated one from the Alexandria database"}, "values": {"sites": {"Ir1": {"isomer_shift_mm_per_s": 0.25, "quadrupole_splitting_mm_per_s": 4.29, "Vzz_1e21_V_per_m2": 27.6, "asymmetry": 0.23, "Vzz_axis": "along b"}, "Ir2": {"isomer_shift_mm_per_s": -0.06, "quadrupole_splitting_mm_per_s": 0.86, "Vzz_1e21_V_per_m2": 5.45, "asymmetry": 0.34, "Vzz_axis": "along a"}, "Ir3": {"isomer_shift_mm_per_s": -0.16, "quadrupole_splitting_mm_per_s": -2.34, "Vzz_1e21_V_per_m2": -15.1, "asymmetry": 0.03, "Vzz_axis": "along b"}}, "mean_isomer_shift_mm_per_s": -0.04}, "ground_state": {"method": "r²SCAN", "program": "dft", "energy_above_hull_meV_per_atom": 9, "magnetic_order": "none"}, "notes_on_the_results": {"notes": ["The parameters are for atoms at rest. Velocities are for the γ ray of 73 keV. The splitting has the sign of eQVzz, for the ground level's tabulated quadrupole moment Q of +751 mb (Stone, IAEA, INDC(NDS)-0833, 2021). A site's number counts its element's sites in the structure's order.", "By Löwdin's projections in the DFT code, Ir1's d orbitals hold 8.02 electrons, and dxy + dx²−y² − (dxz + dyz)/2 − dz² is −0.27, with z along the axis of Vzz; Ir2's d orbitals hold 7.93 electrons, and dxy + dx²−y² − (dxz + dyz)/2 − dz² is +0.01, with z along the axis of Vzz; Ir3's d orbitals hold 8.02 electrons, and dxy + dx²−y² − (dxz + dyz)/2 − dz² is +0.08, with z along the axis of Vzz. These counts move charge from anions to cations, so they compare only between sites with like neighbours, and to about 0.03 electron. A positive imbalance makes Vzz more positive, but uneven p orbitals, which aren't counted, often outweigh it.", "The isomer shift is against Ir metal, from the density at the nucleus by a straight line that is fitted to the measured shifts of 7 sites. So few sites make the known error itself unsure, and five of them are complex ions, which we calculated in salts of our own choice."]}, "run_times": {"this_property": ["r²SCAN single point with electric field gradients (12 atoms, 1,536 k-points): 38 s on 4 vCPUs (Intel Xeon).", "r²SCAN single point with electric field gradients on a coarser k-mesh as a check (12 atoms, 648 k-points): 39 s on 4 vCPUs (Intel Xeon).", "r²SCAN single point (12 atoms, 648 k-points): 28 s on 4 vCPUs (Intel Xeon).", "Together these used 7.0 vCPU-minutes."]}}